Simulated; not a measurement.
{"formula": "LaPt2Sn", "space_group": "P6_3/mmc", "property": "relaxed structure and formation energy", "method": {"name": "r²SCAN", "program": "our DFT code", "known_error": "On alloys and other crystals with few anions or none in our tests, it missed measured formation enthalpies by 0.05 eV per atom and volumes by 1.5% on average. Its competing phases and elements may have used any of our builds. Put on one zero, their energies agreed within 0.13 meV per atom in nine of ten, but about one magnetic run in fifty ended in another state."}, "notes": ["A learned potential took the relaxation's first steps, and DFT finished it. No distortion of lower symmetry was looked for, except any that an order of spins or orbitals brings, so the crystal may be unstable against one.", "The values with spin–orbit coupling rest on a further run, with no atom moved. All the others leave it out. In our tests on six compounds, our DFT code and VASP differed by 0.01 eV per atom on average in the coupling's effect on the formation energy.", "The hull is built from a list of measured and predicted phases of these elements, in the same method. Most of those were relaxed by a learned potential and then loosely by DFT, which in a few left the potential's cell as it was.", "In our tests the cohesive energies of 22 transition metals missed by 0.4 eV per atom on average, and a compound carries its elements' errors in proportion.", "The states at the Fermi level are averaged over about 0.1 eV.", "The formation energy is relative to double hcp La, fcc Pt and grey Sn.", "Our list of phases has no other structure of this formula, so none was compared.", "r²SCAN puts grey tin, the reference for Sn, about 0.1 eV per atom too far below white tin, the metal (against the real difference in Mehl et al., arXiv:2010.07168). So a metal's formation energy can be about 0.1 eV too high for each Sn atom, as our fit to measured intermetallics also finds, with a wide scatter. That changes its energy above the hull only where elemental Sn is a competing phase."], "values": {"formation_energy_eV_per_atom": -1.009, "energy_above_hull_meV_per_atom": 55, "cohesive_energy_eV_per_atom": 5.65, "band_gap_eV": 0.0, "states_at_fermi_level_per_eV_per_atom": 0.5, "unenhanced_sommerfeld_coefficient_mJ_per_K2_per_mol_of_atoms": 1.17, "density_g_per_cm3": 12.13, "volume_Å3_per_atom": 22.18, "magnetic_order": "none", "formation_energy_with_spin_orbit_eV_per_atom": -0.973, "band_gap_with_spin_orbit_eV": 0.0, "states_at_fermi_level_with_spin_orbit_per_eV_per_atom": 0.51, "dimensions_of_bonding": 3, "is_polar": false, "nearest_neighbours_Å": {"Pt–Sn": 2.76, "La–Pt": 3.14}, "neighbours": {"La": "8 Pt (6 at 3.14 and 2 at 3.16 Å) and 6 Sn at 3.59 Å", "Pt": "3 Sn at 2.76 Å, 4 Pt (3 at 3.05 and 1 at 3.35 Å) and 4 La (3 at 3.14 and 1 at 3.16 Å)", "Sn": "6 Pt at 2.76 Å and 6 La at 3.59 Å [distorted icosahedron]"}, "lowest_mixture_of_other_formulas": [{"formula": "LaPt2Sn2", "space_group": "P2_1/c", "share_of_atoms": 0.547, "formation_energy_eV_per_atom": -0.991, "structure_is_by_analogy": true}, {"formula": "La7Pt16", "space_group": "I-42m", "share_of_atoms": 0.359, "formation_energy_eV_per_atom": -1.148, "structure_is_by_analogy": true}, {"formula": "LaPtSn", "space_group": "P-62m", "share_of_atoms": 0.094, "formation_energy_eV_per_atom": -1.159, "structure_is_from": "the Materials Project"}], "energy_above_that_mixture_meV_per_atom": 55}, "structure": {"cell": {"a": 4.605, "c": 9.662}, "sites": [["La", "2c", "1/3", "2/3", 0.25], ["Pt", "4f", "1/3", "2/3", 0.5768], ["Sn", "2a", 0, 0, 0]], "relaxed_in": "r²SCAN", "before_relaxation": {"source": "a calculated one from the Open Quantum Materials Database", "space_group": "P6_3/mmc", "cell": {"a": 4.651, "c": 9.503}, "sites": [["La", "2c", "1/3", "2/3", 0.25], ["Pt", "4f", "1/3", "2/3", 0.5836], ["Sn", "2a", 0, 0, 0]]}}, "notes_on_the_results": {"notes": ["The relaxed crystal is itself among the listed phases, one built by analogy with a form of GdPt₂Sn.", "No lower state came from starting with parallel spins."]}, "run_times": {"relaxation_and_ground_state": ["The learned potential PET-MAD, first guess at the structure, which DFT may not use (8 atoms): 13 s on 4 vCPUs (AMD EPYC).", "Our DFT code, r²SCAN single point, 5 runs (8 atoms): from 6 s (256 k-points, spin-polarised, light settings) to 14 s (605 k-points) on 4 vCPUs, summing to 48 s.", "Our DFT code, r²SCAN relaxation (8 atoms, 256 k-points, 4 steps): 14 s on 4 vCPUs (Intel Xeon).", "Our DFT code, r²SCAN relaxation (8 atoms, 605 k-points, 5 steps): 9 s on 16 vCPUs (AMD EPYC).", "Our DFT code, r²SCAN single point with band energies (8 atoms, 324 k-points, bands at 114 k-points): 21 s on 4 vCPUs (Intel Xeon).", "Our DFT code, r²SCAN single point with density of states (8 atoms, 147 k-points, 1,176-point k-mesh for the density of states): 13 s on 4 vCPUs (Intel Xeon).", "Our DFT code, r²SCAN+SOC single point with density of states (8 atoms, 147 k-points, 1,176-point k-mesh for the density of states): 17 s on 16 vCPUs (AMD EPYC).", "Together these used 14 vCPU-minutes."]}}